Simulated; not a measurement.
{"film": "amorphous In–Ga oxide (In:Ga = 3:1)", "defect": "an oxygen vacancy", "method": "Plane-wave PAW DFT in VASP 6.6.1, with the potentials In_d, Ga_d_GW, Zn, O and H, at 450 eV, in a periodic amorphous cell of about 72 metal atoms, made self-consistent at the one k-point (¼, ¼, ¼). Each run begins with a rough one in PBEsol, which in a charged cell gives a BRMIX warning, as it starts from neutral atoms. Every run is a single point at a structure that r²SCAN relaxed in our DFT code, in a cell that a learned potential had quenched. A defect's structure is a minimum from a search about one site. It needn't be the lowest there, nor its charge the stable one. The cell has one defect for about 100 O, and a uniform background cancels any charge. Its O are matched to the perfect film's by the least movement, which also names any vacant site, and a distance from the defect is from the nearest of that site and its H. The O K edge is the absorption of X-rays by one O's 1s electron, in the dipole approximation, as the mean of three polarisations. The cell is made self-consistent, without spin, with a whole 1s electron or half of one taken from that O and from the cell, in the meta-GGA r²SCAN or LAK. With that density held, the empty levels are found at four special k-points. A line's energy is its level, plus the cost in total energy of the whole hole in the same functional, plus one constant for each method, which puts crystalline ZnO's highest peak at 537.6 eV, the median of seven published spectra, which span 1.1 eV. Lines are Gaussians, 1 eV wide at half height, and there are no vibrations or excitations of a second electron. Everything is for 528 to 548 eV. The edge is where the cross-section first reaches 0.25 Mb, the mean energy is weighted by it, and a peak is a maximum that stands out by 3% of the highest. An initial-state shift is the depth of r²SCAN's 1s level with no hole, less the mean in the perfect cell. For that, the levels of the half of the atoms that lie furthest from the defect are aligned with the perfect cell's. The O is the hydroxyl's, or at a vacancy the one within 4 Å whose level the vacancy changes most, up or down. It's compared with the O at the same site of the perfect film. A film's spectrum would be the mean over all its O. The initial-state shifts aren't corrected for the charged defect's periodic images or background. In, Ga and Zn count as bonded to O within 2.65, 2.35 and 2.5 Å, and to H within 2.45, 2.2 and 2.25, and H to O within 1.3.", "film's_making": "The film is modelled by 8 cubic, periodic and stoichiometric cells of 180 atoms, with no surface and no hydrogen of their own. A learned potential cooled each from a melt, at 10 K/ps from 1,900 to 700 K, at no pressure. r²SCAN relaxed the cells to zero pressure, though a cube keeps a shear stress of about 1 GPa, and aged them: it put a vacancy (neutral, and +2) or a proton at each O, or a hydride beside each metal atom, relaxed, undid that and relaxed again, and kept any form that was over 0.04 eV lower with no O–O or metal–metal bond. A wider search can still find lower ones. A sputtered or ALD film isn't made so, and its structure may differ.", "known_errors": "At three sites in r²SCAN with a whole hole, a 3×3×3 mesh in place of the four k-points changed the cross-section by 1% on average, and moved the edge and peaks by at most 0.1 eV, though a faint peak can come or go. No larger cell was tried, and no second code has repeated a spectrum.", "lab_check": "Six measured peaks of crystalline β-Ga₂O₃, In₂O₃ and Mg(OH)₂ were compared with our nearest ones. On the scale that we had fixed beforehand, from the highest peaks of ZnO and MgO, r²SCAN's with a whole hole were 1.0 eV off on average, or 30% of the peaks' spacing, which misses our bar of 15%. That matched different peaks of MgO, so after seeing the spectra we set the scale here on ZnO alone. On it the miss is 0.5 eV (15%) with a whole hole in either functional, which is no fresh test. Half a hole does as well on the oxides, but gives no separate first peak in the hydroxide. The heights weren't checked, and we found no measured spectrum of a film like these or of a defect.", "series": "O K edges: oxygen vacancies in amorphous In–Ga oxide (In:Ga = 3:1)", "cell": {"name": "cell 7, site 156", "atoms_with_no_defect": "In54 Ga18 O108", "side_Å": 13.26, "film's_density_g/cm³": 6.51}, "charge": "+2", "metals_about_the_vacant_site_in_the_perfect_film": "In4", "atoms_within_4_Å_of_the_defect_or_described_below,_by_their_numbers_in_this_cell,_xyz_in_Å": "the vacant site: 0.00 0.00 0.00; In 20: 0.01 -0.27 -2.16; In 49: 1.57 -1.51 0.92; O 110: 1.55 -1.46 -1.15; O 126: -1.83 -0.89 -1.41; O 165: 0.85 -0.35 2.39; In 14: 1.67 2.11 -0.09; O 154: -0.97 1.86 1.78; In 19: -2.04 -1.76 0.54; O 133: -0.12 -2.74 0.80; O 86: 1.53 1.18 -2.11; O 116: 2.95 0.44 0.26; O 160: -0.16 3.14 -0.64; In 50: -1.08 0.22 3.09; O 138: -2.54 2.09 -1.29; O 163: -2.36 -1.32 2.50; In 4: 3.23 -0.03 -1.81; O 114: 1.89 2.56 1.98; O 132: -0.78 1.33 -3.43; In 21: -2.56 2.69 0.66; O 131: 0.10 -1.97 -3.32", "about_this_form": ["The film doesn't go back once this defect is undone, so its changes include a lasting rearrangement."], "O": "atom 133", "is": "the most changed O within 4 Å", "neighbours_(and_how_many_O_each_metal_has)": "In at 2.10 Å (5 O), In at 2.14 Å (5 O), In at 2.18 Å (5 O)", "from_the_defect_Å": 2.86, "in_the_perfect_film": "In at 2.05 Å (4 O), In at 2.14 Å (6 O), In at 2.22 Å (6 O), In at 2.51 Å (6 O)", "moved_from_there_Å": 0.69, "initial-state_shift_in_r²SCAN_eV": -0.29, "of_which_the_change_from_the_perfect_film_eV": -0.65, "absorption_in_the_perfect_film": {"cross-section_in_Mb_at_every_0.5_eV_from_528_eV": {"r²SCAN, whole hole": "0.00 0.00 0.00 0.00 0.01 0.03 0.10 0.25 0.47 0.74 0.90 0.96 1.01 0.89 0.76 0.67 0.61 0.73 0.86 0.84 0.66 0.51 0.46 0.43 0.43 0.46 0.49 0.46 0.38 0.31 0.29 0.27 0.24 0.23 0.24 0.24 0.25 0.28 0.31 0.33 0.39", "r²SCAN, half a hole": "0.00 0.00 0.00 0.00 0.02 0.05 0.14 0.29 0.52 0.75 0.87 0.97 1.02 1.01 0.95 0.77 0.75 0.92 1.09 1.03 0.84 0.72 0.61 0.55 0.56 0.60 0.60 0.55 0.45 0.39 0.37 0.32 0.29 0.28 0.28 0.27 0.28 0.29 0.31 0.36 0.41", "LAK, whole hole": "0.00 0.00 0.00 0.00 0.01 0.04 0.12 0.26 0.47 0.73 0.88 0.95 1.00 0.87 0.75 0.66 0.59 0.69 0.81 0.78 0.63 0.49 0.45 0.42 0.41 0.45 0.48 0.45 0.37 0.30 0.28 0.26 0.24 0.23 0.24 0.24 0.25 0.28 0.31 0.33 0.38"}, "peaks_in_eV_(and_Mb)": {"r²SCAN, whole hole": "533.9 (1.01), 537.2 (0.87), 541.0 (0.49)", "r²SCAN, half a hole": "533.9 (1.02), 537.1 (1.10), 540.8 (0.61)", "LAK, whole hole": "533.9 (1.00), 537.1 (0.82), 541.0 (0.48)"}, "edge_eV": {"r²SCAN, whole hole": 531.51, "r²SCAN, half a hole": 531.39, "LAK, whole hole": 531.48}, "mean_energy_eV": {"r²SCAN, whole hole": 537.89, "r²SCAN, half a hole": 537.99, "LAK, whole hole": 537.88}}, "absorption_with_the_defect": {"cross-section_in_Mb_at_every_0.5_eV_from_528_eV": {"r²SCAN, whole hole": "0.00 0.00 0.00 0.01 0.05 0.15 0.38 0.68 0.87 0.88 0.75 0.59 0.50 0.49 0.45 0.46 0.51 0.56 0.68 0.72 0.68 0.67 0.72 0.78 0.76 0.67 0.57 0.45 0.41 0.40 0.36 0.31 0.28 0.26 0.25 0.27 0.27 0.26 0.26 0.26 0.26", "r²SCAN, half a hole": "0.00 0.00 0.01 0.04 0.11 0.23 0.43 0.68 0.88 0.95 0.85 0.72 0.66 0.57 0.51 0.55 0.58 0.66 0.74 0.75 0.76 0.80 0.90 0.97 0.93 0.85 0.73 0.63 0.56 0.50 0.42 0.37 0.33 0.31 0.32 0.33 0.31 0.30 0.29 0.28 0.28", "LAK, whole hole": "0.00 0.00 0.00 0.02 0.06 0.18 0.42 0.70 0.84 0.82 0.71 0.56 0.48 0.50 0.47 0.47 0.51 0.54 0.66 0.68 0.63 0.64 0.70 0.77 0.77 0.68 0.56 0.43 0.39 0.39 0.35 0.30 0.27 0.25 0.25 0.27 0.27 0.25 0.25 0.25 0.25"}, "peaks_in_eV_(and_Mb)": {"r²SCAN, whole hole": "532.2 (0.90), 537.4 (0.73), 539.6 (0.78)", "r²SCAN, half a hole": "532.4 (0.95), 539.5 (0.97)", "LAK, whole hole": "532.2 (0.85), 537.3 (0.69), 539.7 (0.78)"}, "edge_eV": {"r²SCAN, whole hole": 530.76, "r²SCAN, half a hole": 530.55, "LAK, whole hole": 530.68}, "mean_energy_eV": {"r²SCAN, whole hole": 537.95, "r²SCAN, half a hole": 538.05, "LAK, whole hole": 537.91}}, "change_from_the_perfect_film_eV": {"edge": {"r²SCAN, whole hole": -0.75, "r²SCAN, half a hole": -0.84, "LAK, whole hole": -0.8}, "mean energy": {"r²SCAN, whole hole": 0.06, "r²SCAN, half a hole": 0.06, "LAK, whole hole": 0.03}}, "run_times": ["r²SCAN ground state, with core levels and field gradients, in VASP, 2 runs (179 to 180 atoms): 647 to 654 s each on 16 vCPUs (AMD EPYC, Intel Xeon).", "r²SCAN single point with a core hole, and its absorption at that density, in VASP, 2 runs (179 to 180 atoms): 2,471 to 3,520 s each on 16 vCPUs (AMD EPYC).", "r²SCAN single point with half a core hole, and its absorption at that density, in VASP, 2 runs (179 to 180 atoms): 2,507 to 2,717 s each on 16 vCPUs (AMD EPYC).", "LAK single point with a core hole, and its absorption at that density, in VASP, 2 runs (179 to 180 atoms): 2,248 to 4,141 s each on 16 vCPUs (AMD EPYC).", "LAK ground state, with core levels and field gradients, in VASP, 2 runs (179 to 180 atoms): 831 to 1,079 s each on 16 vCPUs (AMD EPYC, Intel Xeon)."]}